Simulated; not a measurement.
{"series": "Core levels of the products of the adsorption of SiH3(NiPr2) on Ru(0001)", "what_changes": "how the surface is ended", "about": "These values are gathered from the members' own records, and the series may have further members that aren't given here. A pair of members is compared in the methods that have both. The methods disagree on it if two put it in opposite orders, each by more than any stated margin, and it's otherwise too close to tell if one is within that margin. Signs are counted likewise. A percentage is null where the mean size is within the margin. Agreement between methods doesn't show that they're right.", "quantities": [{"quantity": "Si 2p3/2 binding energy from the Fermi level, in eV", "methods_and_checks": ["Plane-wave PAW DFT in VASP 6.6.1, as the difference of total energies with and without a core hole, corrected on a surface for the hole's periodic images. Each functional takes the same structure, which r²SCAN+rVV10 in our DFT code relaxed, mostly from a learned potential's proposal. Each element's binding energies are tied to one measured line, so the functionals' agreement on their size shows little, and it's their changes between members that test them. The runs have a frozen core, and on our test molecules r²SCAN's 2p shifts of Al, Si, P and S were on average 6 to 7% larger than all-electron PySCF's, by up to 0.6 eV, and some metals' were off by as large a share or more. A small shift whose initial- and final-state parts nearly cancel can be off by a larger one. A member with unlike atoms of an element gives the sort that its note names. Unless the quantity names an element, that atom can be of another element from one member to the next, as the one that binds comes first. Outside metals each face has its own zero, its vacuum level, so a change of binding energy between faces includes that of their potentials, and spectra wouldn't show it as it stands. Members can differ in their site and coverage, and their own records have the known errors."], "members": [{"member": "bare Ru(0001)", "note": "2p3/2 of Si in C6H14NSi, bonded to N, and to 3 Ru of the surface; its sort is unchecked against measurements", "r²SCAN": 99.12, "RPBE": 99.18, "PBEsol": 99.28}, {"member": "Ru(0001), with a quarter layer of O in hcp hollows (2×2)", "note": "2p3/2 of Si in C6H14NSi, bonded to N, and to O and 2 Ru of the surface; its sort is unchecked against measurements", "r²SCAN": 99.98, "RPBE": 100.0, "PBEsol": 100.02}], "agreement": {"margin": 0.1, "all methods": {"on_each_member's_sign": {"agree": 2, "disagree": 0}, "on_each_pair's_order": {"agree": 1, "disagree": 0}}, "RPBE against r²SCAN": {"on_each_member's_sign": {"agree": 2, "disagree": 0}, "on_each_pair's_order": {"agree": 1, "disagree": 0}, "mean_difference": 0.04, "mean_absolute_difference_as_percent_of_the_mean_size": 0.0, "mean_absolute_difference_in_changes_between_members_as_percent_of_their_mean_size": 4.7}, "PBEsol against r²SCAN": {"on_each_member's_sign": {"agree": 2, "disagree": 0}, "on_each_pair's_order": {"agree": 1, "disagree": 0}, "mean_difference": 0.1, "mean_absolute_difference_as_percent_of_the_mean_size": 0.1, "mean_absolute_difference_in_changes_between_members_as_percent_of_their_mean_size": 14.0}}}, {"quantity": "shift from free SiH3(NiPr2)'s Si bonded to 3 H and N, in eV", "methods_and_checks": ["Plane-wave PAW DFT in VASP 6.6.1, as the difference of total energies with and without a core hole, corrected on a surface for the hole's periodic images. Each functional takes the same structure, which r²SCAN+rVV10 in our DFT code relaxed, mostly from a learned potential's proposal. Each element's binding energies are tied to one measured line, so the functionals' agreement on their size shows little, and it's their changes between members that test them. The runs have a frozen core, and on our test molecules r²SCAN's 2p shifts of Al, Si, P and S were on average 6 to 7% larger than all-electron PySCF's, by up to 0.6 eV, and some metals' were off by as large a share or more. A small shift whose initial- and final-state parts nearly cancel can be off by a larger one. A member with unlike atoms of an element gives the sort that its note names. Unless the quantity names an element, that atom can be of another element from one member to the next, as the one that binds comes first. Outside metals each face has its own zero, its vacuum level, so a change of binding energy between faces includes that of their potentials, and spectra wouldn't show it as it stands. Members can differ in their site and coverage, and their own records have the known errors."], "members": [{"member": "bare Ru(0001)", "note": "2p3/2 of Si in C6H14NSi, bonded to N, and to 3 Ru of the surface; counted from free SiH3(NiPr2)'s Si bonded to 3 H and N; its sort is unchecked against measurements", "r²SCAN": -2.24, "RPBE": -2.3, "PBEsol": -1.93}, {"member": "Ru(0001), with a quarter layer of O in hcp hollows (2×2)", "note": "2p3/2 of Si in C6H14NSi, bonded to N, and to O and 2 Ru of the surface; counted from free SiH3(NiPr2)'s Si bonded to 3 H and N; its sort is unchecked against measurements", "r²SCAN": -1.22, "RPBE": -1.33, "PBEsol": -1.06}], "agreement": {"margin": 0.1, "all methods": {"on_each_member's_sign": {"agree": 2, "disagree": 0}, "on_each_pair's_order": {"agree": 1, "disagree": 0}}, "RPBE against r²SCAN": {"on_each_member's_sign": {"agree": 2, "disagree": 0}, "on_each_pair's_order": {"agree": 1, "disagree": 0}, "mean_difference": -0.085, "mean_absolute_difference_as_percent_of_the_mean_size": 4.9, "mean_absolute_difference_in_changes_between_members_as_percent_of_their_mean_size": 4.9}, "PBEsol against r²SCAN": {"on_each_member's_sign": {"agree": 2, "disagree": 0}, "on_each_pair's_order": {"agree": 1, "disagree": 0}, "mean_difference": 0.235, "mean_absolute_difference_as_percent_of_the_mean_size": 13.6, "mean_absolute_difference_in_changes_between_members_as_percent_of_their_mean_size": 14.7}}}, {"quantity": "N 1s binding energy from the Fermi level, in eV", "methods_and_checks": ["Plane-wave PAW DFT in VASP 6.6.1, as the difference of total energies with and without a core hole, corrected on a surface for the hole's periodic images. Each functional takes the same structure, which r²SCAN+rVV10 in our DFT code relaxed, mostly from a learned potential's proposal. Each element's binding energies are tied to one measured line, so the functionals' agreement on their size shows little, and it's their changes between members that test them. The runs have a frozen core, and on our test molecules r²SCAN's 2p shifts of Al, Si, P and S were on average 6 to 7% larger than all-electron PySCF's, by up to 0.6 eV, and some metals' were off by as large a share or more. A small shift whose initial- and final-state parts nearly cancel can be off by a larger one. A member with unlike atoms of an element gives the sort that its note names. Unless the quantity names an element, that atom can be of another element from one member to the next, as the one that binds comes first. Outside metals each face has its own zero, its vacuum level, so a change of binding energy between faces includes that of their potentials, and spectra wouldn't show it as it stands. Members can differ in their site and coverage, and their own records have the known errors."], "members": [{"member": "bare Ru(0001)", "note": "1s of N in C6H14NSi, bonded to 2 C and Si; its sort is unchecked against measurements", "r²SCAN": 397.78, "RPBE": 397.85, "PBEsol": 397.94}, {"member": "Ru(0001), with a quarter layer of O in hcp hollows (2×2)", "note": "1s of N in C6H14NSi, bonded to 2 C and Si; its sort is unchecked against measurements", "r²SCAN": 397.6, "RPBE": 397.68, "PBEsol": 397.79}], "agreement": {"margin": 0.1, "all methods": {"on_each_member's_sign": {"agree": 2, "disagree": 0}, "on_each_pair's_order": {"agree": 1, "disagree": 0}}, "RPBE against r²SCAN": {"on_each_member's_sign": {"agree": 2, "disagree": 0}, "on_each_pair's_order": {"agree": 1, "disagree": 0}, "mean_difference": 0.075, "mean_absolute_difference_as_percent_of_the_mean_size": 0.0, "mean_absolute_difference_in_changes_between_members_as_percent_of_their_mean_size": 5.6}, "PBEsol against r²SCAN": {"on_each_member's_sign": {"agree": 2, "disagree": 0}, "on_each_pair's_order": {"agree": 1, "disagree": 0}, "mean_difference": 0.175, "mean_absolute_difference_as_percent_of_the_mean_size": 0.0, "mean_absolute_difference_in_changes_between_members_as_percent_of_their_mean_size": 16.7}}}, {"quantity": "shift from free SiH3(NiPr2)'s N bonded to 2 C and Si, in eV", "methods_and_checks": ["Plane-wave PAW DFT in VASP 6.6.1, as the difference of total energies with and without a core hole, corrected on a surface for the hole's periodic images. Each functional takes the same structure, which r²SCAN+rVV10 in our DFT code relaxed, mostly from a learned potential's proposal. Each element's binding energies are tied to one measured line, so the functionals' agreement on their size shows little, and it's their changes between members that test them. The runs have a frozen core, and on our test molecules r²SCAN's 2p shifts of Al, Si, P and S were on average 6 to 7% larger than all-electron PySCF's, by up to 0.6 eV, and some metals' were off by as large a share or more. A small shift whose initial- and final-state parts nearly cancel can be off by a larger one. A member with unlike atoms of an element gives the sort that its note names. Unless the quantity names an element, that atom can be of another element from one member to the next, as the one that binds comes first. Outside metals each face has its own zero, its vacuum level, so a change of binding energy between faces includes that of their potentials, and spectra wouldn't show it as it stands. Members can differ in their site and coverage, and their own records have the known errors."], "members": [{"member": "bare Ru(0001)", "note": "1s of N in C6H14NSi, bonded to 2 C and Si; counted from free SiH3(NiPr2)'s N bonded to 2 C and Si; its sort is unchecked against measurements", "r²SCAN": -0.8, "RPBE": -0.88, "PBEsol": -0.69}, {"member": "Ru(0001), with a quarter layer of O in hcp hollows (2×2)", "note": "1s of N in C6H14NSi, bonded to 2 C and Si; counted from free SiH3(NiPr2)'s N bonded to 2 C and Si; its sort is unchecked against measurements", "r²SCAN": -0.82, "RPBE": -0.89, "PBEsol": -0.71}], "agreement": {"margin": 0.1, "all methods": {"on_each_member's_sign": {"agree": 2, "disagree": 0}, "on_each_pair's_order": {"agree": 0, "disagree": 0, "too_close_to_tell": 1}}, "RPBE against r²SCAN": {"on_each_member's_sign": {"agree": 2, "disagree": 0}, "on_each_pair's_order": {"agree": 0, "disagree": 0, "too_close_to_tell": 1}, "mean_difference": -0.075, "mean_absolute_difference_as_percent_of_the_mean_size": 9.3, "mean_absolute_difference_in_changes_between_members_as_percent_of_their_mean_size": null}, "PBEsol against r²SCAN": {"on_each_member's_sign": {"agree": 2, "disagree": 0}, "on_each_pair's_order": {"agree": 0, "disagree": 0, "too_close_to_tell": 1}, "mean_difference": 0.11, "mean_absolute_difference_as_percent_of_the_mean_size": 13.6, "mean_absolute_difference_in_changes_between_members_as_percent_of_their_mean_size": null}}}, {"quantity": "C 1s binding energy from the Fermi level, in eV", "methods_and_checks": ["Plane-wave PAW DFT in VASP 6.6.1, as the difference of total energies with and without a core hole, corrected on a surface for the hole's periodic images. Each functional takes the same structure, which r²SCAN+rVV10 in our DFT code relaxed, mostly from a learned potential's proposal. Each element's binding energies are tied to one measured line, so the functionals' agreement on their size shows little, and it's their changes between members that test them. The runs have a frozen core, and on our test molecules r²SCAN's 2p shifts of Al, Si, P and S were on average 6 to 7% larger than all-electron PySCF's, by up to 0.6 eV, and some metals' were off by as large a share or more. A small shift whose initial- and final-state parts nearly cancel can be off by a larger one. A member with unlike atoms of an element gives the sort that its note names. Unless the quantity names an element, that atom can be of another element from one member to the next, as the one that binds comes first. Outside metals each face has its own zero, its vacuum level, so a change of binding energy between faces includes that of their potentials, and spectra wouldn't show it as it stands. Members can differ in their site and coverage, and their own records have the known errors."], "members": [{"member": "bare Ru(0001)", "note": "1s of C in C6H14NSi, bonded to H, N and 2 C; its own record has a doubt; its sort is unchecked against measurements. With a hole in every cell the work function is under 2 eV, so the species probably draws too many electrons.", "r²SCAN": 285.82, "RPBE": 285.86, "PBEsol": 285.83}, {"member": "Ru(0001), with a quarter layer of O in hcp hollows (2×2)", "note": "1s of C in C6H14NSi, bonded to H, N and 2 C; its own record has a doubt; its sort is unchecked against measurements. With a hole in every cell the work function is under 2 eV, so the species probably draws too many electrons.", "r²SCAN": 285.59, "RPBE": 285.67, "PBEsol": 285.66}], "agreement": {"margin": 0.1, "all methods": {"on_each_member's_sign": {"agree": 2, "disagree": 0}, "on_each_pair's_order": {"agree": 1, "disagree": 0}}, "RPBE against r²SCAN": {"on_each_member's_sign": {"agree": 2, "disagree": 0}, "on_each_pair's_order": {"agree": 1, "disagree": 0}, "mean_difference": 0.06, "mean_absolute_difference_as_percent_of_the_mean_size": 0.0, "mean_absolute_difference_in_changes_between_members_as_percent_of_their_mean_size": 17.4}, "PBEsol against r²SCAN": {"on_each_member's_sign": {"agree": 2, "disagree": 0}, "on_each_pair's_order": {"agree": 1, "disagree": 0}, "mean_difference": 0.04, "mean_absolute_difference_as_percent_of_the_mean_size": 0.0, "mean_absolute_difference_in_changes_between_members_as_percent_of_their_mean_size": 26.1}}}, {"quantity": "shift from free SiH3(NiPr2)'s C bonded to H, N and 2 C, in eV", "methods_and_checks": ["Plane-wave PAW DFT in VASP 6.6.1, as the difference of total energies with and without a core hole, corrected on a surface for the hole's periodic images. Each functional takes the same structure, which r²SCAN+rVV10 in our DFT code relaxed, mostly from a learned potential's proposal. Each element's binding energies are tied to one measured line, so the functionals' agreement on their size shows little, and it's their changes between members that test them. The runs have a frozen core, and on our test molecules r²SCAN's 2p shifts of Al, Si, P and S were on average 6 to 7% larger than all-electron PySCF's, by up to 0.6 eV, and some metals' were off by as large a share or more. A small shift whose initial- and final-state parts nearly cancel can be off by a larger one. A member with unlike atoms of an element gives the sort that its note names. Unless the quantity names an element, that atom can be of another element from one member to the next, as the one that binds comes first. Outside metals each face has its own zero, its vacuum level, so a change of binding energy between faces includes that of their potentials, and spectra wouldn't show it as it stands. Members can differ in their site and coverage, and their own records have the known errors."], "members": [{"member": "bare Ru(0001)", "note": "1s of C in C6H14NSi, bonded to H, N and 2 C; counted from free SiH3(NiPr2)'s C bonded to H, N and 2 C; its own record has a doubt; its sort is unchecked against measurements. With a hole in every cell the work function is under 2 eV, so the species probably draws too many electrons.", "r²SCAN": -0.49, "RPBE": -0.56, "PBEsol": -0.42}, {"member": "Ru(0001), with a quarter layer of O in hcp hollows (2×2)", "note": "1s of C in C6H14NSi, bonded to H, N and 2 C; counted from free SiH3(NiPr2)'s C bonded to H, N and 2 C; its own record has a doubt; its sort is unchecked against measurements. With a hole in every cell the work function is under 2 eV, so the species probably draws too many electrons.", "r²SCAN": -0.56, "RPBE": -0.6, "PBEsol": -0.47}], "agreement": {"margin": 0.1, "all methods": {"on_each_member's_sign": {"agree": 2, "disagree": 0}, "on_each_pair's_order": {"agree": 0, "disagree": 0, "too_close_to_tell": 1}}, "RPBE against r²SCAN": {"on_each_member's_sign": {"agree": 2, "disagree": 0}, "on_each_pair's_order": {"agree": 0, "disagree": 0, "too_close_to_tell": 1}, "mean_difference": -0.055, "mean_absolute_difference_as_percent_of_the_mean_size": 10.5, "mean_absolute_difference_in_changes_between_members_as_percent_of_their_mean_size": null}, "PBEsol against r²SCAN": {"on_each_member's_sign": {"agree": 2, "disagree": 0}, "on_each_pair's_order": {"agree": 0, "disagree": 0, "too_close_to_tell": 1}, "mean_difference": 0.08, "mean_absolute_difference_as_percent_of_the_mean_size": 15.2, "mean_absolute_difference_in_changes_between_members_as_percent_of_their_mean_size": null}}}, {"quantity": "shift from free SiH3(NiPr2)'s C bonded to 3 H and C, in eV", "methods_and_checks": ["Plane-wave PAW DFT in VASP 6.6.1, as the difference of total energies with and without a core hole, corrected on a surface for the hole's periodic images. Each functional takes the same structure, which r²SCAN+rVV10 in our DFT code relaxed, mostly from a learned potential's proposal. Each element's binding energies are tied to one measured line, so the functionals' agreement on their size shows little, and it's their changes between members that test them. The runs have a frozen core, and on our test molecules r²SCAN's 2p shifts of Al, Si, P and S were on average 6 to 7% larger than all-electron PySCF's, by up to 0.6 eV, and some metals' were off by as large a share or more. A small shift whose initial- and final-state parts nearly cancel can be off by a larger one. A member with unlike atoms of an element gives the sort that its note names. Unless the quantity names an element, that atom can be of another element from one member to the next, as the one that binds comes first. Outside metals each face has its own zero, its vacuum level, so a change of binding energy between faces includes that of their potentials, and spectra wouldn't show it as it stands. Members can differ in their site and coverage, and their own records have the known errors."], "members": [{"member": "bare Ru(0001)", "note": "1s of C in C6H14NSi, bonded to 3 H and C; counted from free SiH3(NiPr2)'s C bonded to 3 H and C; its own record has a doubt; its sort is unchecked against measurements. With a hole in every cell the work function is under 2 eV, so the species probably draws too many electrons.", "r²SCAN": -0.67, "RPBE": -0.73, "PBEsol": -0.63}, {"member": "Ru(0001), with a quarter layer of O in hcp hollows (2×2)", "note": "1s of C in C6H14NSi, bonded to 3 H and C; counted from free SiH3(NiPr2)'s C bonded to 3 H and C; its own record has a doubt; its sort is unchecked against measurements. With a hole in every cell the work function is under 2 eV, so the species probably draws too many electrons.", "r²SCAN": -0.63, "RPBE": -0.63, "PBEsol": -0.56}], "agreement": {"margin": 0.1, "all methods": {"on_each_member's_sign": {"agree": 2, "disagree": 0}, "on_each_pair's_order": {"agree": 0, "disagree": 0, "too_close_to_tell": 1}}, "RPBE against r²SCAN": {"on_each_member's_sign": {"agree": 2, "disagree": 0}, "on_each_pair's_order": {"agree": 0, "disagree": 0, "too_close_to_tell": 1}, "mean_difference": -0.03, "mean_absolute_difference_as_percent_of_the_mean_size": 4.6, "mean_absolute_difference_in_changes_between_members_as_percent_of_their_mean_size": null}, "PBEsol against r²SCAN": {"on_each_member's_sign": {"agree": 2, "disagree": 0}, "on_each_pair's_order": {"agree": 0, "disagree": 0, "too_close_to_tell": 1}, "mean_difference": 0.055, "mean_absolute_difference_as_percent_of_the_mean_size": 8.5, "mean_absolute_difference_in_changes_between_members_as_percent_of_their_mean_size": null}}}, {"quantity": "shift from the substrate's own line, of a surface atom that the species has changed, in eV", "methods_and_checks": ["Plane-wave PAW DFT in VASP 6.6.1, as the difference of total energies with and without a core hole, corrected on a surface for the hole's periodic images. Each functional takes the same structure, which r²SCAN+rVV10 in our DFT code relaxed, mostly from a learned potential's proposal. Each element's binding energies are tied to one measured line, so the functionals' agreement on their size shows little, and it's their changes between members that test them. The runs have a frozen core, and on our test molecules r²SCAN's 2p shifts of Al, Si, P and S were on average 6 to 7% larger than all-electron PySCF's, by up to 0.6 eV, and some metals' were off by as large a share or more. A small shift whose initial- and final-state parts nearly cancel can be off by a larger one. A member with unlike atoms of an element gives the sort that its note names. Unless the quantity names an element, that atom can be of another element from one member to the next, as the one that binds comes first. Outside metals each face has its own zero, its vacuum level, so a change of binding energy between faces includes that of their potentials, and spectra wouldn't show it as it stands. Members can differ in their site and coverage, and their own records have the known errors."], "members": [{"member": "bare Ru(0001)", "note": "3d5/2 of surface Ru bonded to H and 9 Ru, and to Si of the species; its sort is unchecked against measurements", "r²SCAN": -0.37, "RPBE": -0.36, "PBEsol": -0.37}, {"member": "Ru(0001), with a quarter layer of O in hcp hollows (2×2)", "note": "3d5/2 of surface Ru bonded to H and 9 Ru, and to Si of the species; its sort is unchecked against measurements", "r²SCAN": -0.13, "RPBE": -0.13, "PBEsol": -0.16}], "agreement": {"margin": 0.1, "all methods": {"on_each_member's_sign": {"agree": 2, "disagree": 0}, "on_each_pair's_order": {"agree": 1, "disagree": 0}}, "RPBE against r²SCAN": {"on_each_member's_sign": {"agree": 2, "disagree": 0}, "on_each_pair's_order": {"agree": 1, "disagree": 0}, "mean_difference": 0.005, "mean_absolute_difference_as_percent_of_the_mean_size": 2.0, "mean_absolute_difference_in_changes_between_members_as_percent_of_their_mean_size": 4.2}, "PBEsol against r²SCAN": {"on_each_member's_sign": {"agree": 2, "disagree": 0}, "on_each_pair's_order": {"agree": 1, "disagree": 0}, "mean_difference": -0.015, "mean_absolute_difference_as_percent_of_the_mean_size": 6.0, "mean_absolute_difference_in_changes_between_members_as_percent_of_their_mean_size": 12.5}}}]}